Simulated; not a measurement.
{"material": "amorphous As₂₃Se₆₁Te₁₆", "nominal_atomic_percent": {"As": 23.0, "Se": 61.0, "Te": 16.0}, "how_its_cells_were_made": "A learned potential (a NEP) cooled 6 melts of about 100 atoms (starting temperature 1200 K) at 0.7 K/ps, under 0.3 GPa, and another, PET-MAD, annealed them. VASP, in r²SCAN+rVV10 without spin, then relaxed each glass's atoms and volume at 0 K. The melts were cooled under a load, which was chosen to bring six trial glasses near their measured densities. So fast a quench leaves more disorder than a real glass has, and the composition may really crystallise or unmix.", "cell": "Number 2 of 6. One cell's values scatter about the glass's.", "atoms_in_the_cell": {"As": 24, "Se": 62, "Te": 16}, "structure": {"method": "A learned potential's quench, last relaxed in r²SCAN+rVV10 by our DFT code.", "cubic_cell_side_angstrom": 14.575, "positions_angstrom": {"As": [[12.99, 5.52, 11.16], [9.94, 9.41, 8.38], [3.42, 4.45, 11.81], [10.46, 4.13, 2.13], [9.72, 6.59, 12.44], [9.58, 1.78, 4.57], [10.75, 12.36, 9.87], [0.57, 3.71, 9.51], [1.28, 1.74, 2.05], [7.96, 13.97, 6.24], [2.18, 1.26, 5.82], [0.5, 11.29, 6.61], [11.75, 7.04, 0.56], [7.34, 8.62, 4.42], [11.01, 8.14, 4.88], [8.63, 11.72, 4.0], [9.88, 1.36, 13.95], [6.25, 11.21, 1.62], [1.28, 6.71, 13.27], [14.15, 6.2, 4.4], [4.97, 0.29, 7.53], [13.15, 1.81, 12.13], [1.71, 9.06, 4.36], [12.89, 2.8, 4.19]], "Se": [[12.22, 6.31, 5.88], [8.09, 1.56, 12.3], [11.29, 13.39, 1.82], [2.84, 13.53, 10.83], [7.3, 1.45, 5.1], [4.63, 8.11, 11.0], [3.63, 2.2, 10.93], [3.34, 14.48, 0.13], [4.79, 7.37, 6.86], [11.37, 3.1, 13.16], [9.25, 4.12, 4.19], [4.02, 1.11, 4.43], [7.66, 13.07, 2.27], [8.54, 4.13, 9.38], [13.54, 2.34, 1.93], [2.47, 4.04, 8.08], [0.18, 3.97, 5.17], [13.22, 0.63, 5.21], [13.8, 7.5, 12.36], [0.19, 4.73, 14.22], [5.14, 10.81, 3.75], [12.28, 13.06, 8.11], [4.65, 8.55, 13.27], [6.3, 6.84, 3.14], [5.76, 4.68, 12.27], [10.55, 1.92, 6.83], [9.74, 6.41, 1.75], [8.83, 2.69, 1.1], [1.29, 9.93, 11.53], [10.95, 12.4, 3.92], [3.19, 5.65, 9.65], [12.11, 2.26, 9.97], [5.84, 12.95, 6.33], [14.29, 9.58, 8.18], [2.71, 10.41, 6.1], [11.29, 9.99, 6.43], [10.75, 11.51, 0.46], [4.15, 7.95, 2.91], [11.35, 10.03, 10.21], [12.25, 14.3, 12.95], [0.72, 14.5, 4.38], [8.8, 9.58, 2.76], [14.05, 9.78, 0.4], [9.87, 4.12, 7.48], [1.65, 9.06, 9.35], [1.08, 14.2, 0.73], [6.56, 0.46, 13.68], [13.8, 2.08, 8.34], [8.9, 11.63, 8.52], [8.91, 7.19, 5.62], [1.4, 8.49, 0.46], [5.86, 14.11, 9.68], [2.68, 14.15, 7.56], [7.96, 7.87, 11.41], [1.35, 7.1, 5.75], [10.98, 6.56, 10.37], [14.2, 10.33, 4.56], [2.0, 3.23, 14.54], [10.66, 8.51, 13.57], [12.6, 8.81, 2.0], [13.96, 5.73, 9.0], [2.78, 6.13, 2.12]], "Te": [[5.23, 10.32, 9.71], [7.23, 8.96, 13.6], [6.16, 3.56, 8.58], [6.75, 12.48, 13.1], [13.71, 12.33, 12.01], [8.16, 0.27, 8.81], [2.1, 0.95, 12.54], [14.39, 13.4, 9.62], [3.32, 3.97, 3.4], [6.69, 8.68, 8.06], [5.89, 5.35, 0.16], [3.25, 11.47, 12.24], [3.77, 12.06, 1.91], [5.91, 5.12, 6.37], [5.57, 3.2, 1.84], [9.49, 12.38, 13.0]]}}, "density": {"method": "The volume that VASP's r²SCAN+rVV10 gave after the learned potential's quench.", "known_error": "It was about 4% under the measured density in 32 chalcogenide glasses and films.", "g_per_cm3": 4.69}, "thermal_conductivity": {"method": "Calculated by the harmonic theory of Allen and Feldman, in r²SCAN+rVV10 without spin, by our plane-wave PAW DFT code. That relaxed the cell's atoms again at its volume, to 0.003 eV/Å, and found its force constants by perturbation theory, at 300 eV and Γ. They were interpolated to 4×4×4 wavevectors, with the long-ranged forces of the Born charges. A mode's diffusivity sums its couplings to the others by the heat flux, and we gave that sum's delta function a Gaussian's standard deviation of 0.32 meV, which is four spacings of the lower half of the modes. The modes have Bose–Einstein statistics, and the structure is frozen at every temperature. Anharmonicity, the long free paths of sound waves, any electrons' heat and a film's interfaces are left out.", "known_error": "It usually reads low, and it failed its check on changes. For about 35 chalcogenide glasses and films at room temperature, it gave a median of about 0.75 of the measured value, and 0.6 to 1.15 for eight in ten. Most bulk selenides read about 0.7, as did Ge₂Sb₂Te₅, the best-measured film, while one laboratory's films and two Te-rich glasses mostly read high. It followed the changes among bulk Ge–Ga–Se glasses, but among like tellurides it did worse than assuming none. Other temperatures are unchecked, and many such glasses soften or crystallise below 600 K.", "at_300_k_w_per_m_k": 0.133, "along_x_y_and_z_at_300_k_w_per_m_k": [0.143, 0.133, 0.123], "by_temperature_w_per_m_k": {"100 K": 0.123, "150 K": 0.129, "200 K": 0.131, "250 K": 0.132, "300 K": 0.133, "400 K": 0.134, "500 K": 0.134, "600 K": 0.134}}, "dielectric_response": {"method": "Perturbation theory in r²SCAN+rVV10 by our DFT code, on one shifted k-point, with the ions' part from the harmonic modes at Γ. One soft mode can dominate that part in a cell.", "known_error": "These weren't checked against measurements, and defect levels in a quenched cell's gap can inflate them. In 99 chalcogenide cells the electronic constant was a median 6% above that of a method in VASP, and the static one 9%. In this cell, the program warned that the k-points may be too few for this response.", "electronic_dielectric_constant": 9.67, "static_dielectric_constant": 14.1, "mean_born_charges_e": {"As": 1.74, "Se": -0.82, "Te": 0.59}}, "run_times": ["r²SCAN+rVV10 relaxation, perturbation theory with a field and Allen–Feldman sums in our DFT code (102 atoms): 1,709 s on 16 vCPUs (AMD EPYC)."]}